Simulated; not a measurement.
{"title": "Al dissolved in NbC", "series": ["Al in conducting carbides, between the sites", "Al in conducting carbides, on a metal's site", "Al in conducting carbides, on a non-metal's site", "Guests in NbC, between the sites", "Guests in NbC, on the C site", "Guests in NbC, on the Nb site"], "method": "Plane-wave PAW DFT in our DFT code, in a neutral periodic cell of the ideal crystal, of fixed size, at 0 K, with no zero-point energy or spin–orbit coupling. The learned potential PET-OMat-S 1.0 proposed starting structures, and gives none of the values. r²SCAN relaxed them with quicker settings: a 2×2×2 k-mesh, a smearing of 0.2 eV, coarser grids, larger cores for a host's late metals, and plane waves that fade out around 390 eV. r²SCAN's energies are single points at those structures, on a 5×5×5 mesh (interpolated from a coarser one) with that cutoff at 390 eV and a search for lower electronic and magnetic states, and are extrapolated from a smearing of 0.1 eV to none. PBEsol, RPBE and optB86b-vdW gave single points on the coarse mesh, with spin only where r²SCAN has moments and with those structures stretched to each one's own lattice, and take r²SCAN's correction for the mesh.", "definitions": "A solution energy is that of putting one guest atom in the crystal, and is positive where that costs energy. The guest comes from face-centred cubic Al. A removed host atom goes to a reservoir at either of two limits. Each is where the host meets that pure element (body-centred cubic Nb; diamond) or, if that comes first, where the other element's vacancies cost nothing. Each method has its own limits, which are named as in r²SCAN. These are outer bounds, which ignore antisites, the host's other compounds and any that the guest would form. A relaxation volume is by how much the defect would swell a free crystal, from the cell's pressure. The strain energy is roughly what that swelling would take off the solution energy, and hasn't been taken off. A route's highest saddle includes the making of any vacancy, and so is its activation energy in equilibrium, along its easiest direction. Routes and sites that aren't listed aren't compared, and may be lower.", "known_errors": "These solution energies haven't been checked against measurements. Interstitials' barriers in compounds haven't been checked against measurements. In compounds, activation energies were on average 51% off the measured ones, and 9 of 10 were too high. That misses our mark for the values. In tests, a final mesh 1.6 times as dense moved 9 solution energies by 0.03 eV on average (0.9% of their size, and 0.06 eV at most). Cells of twice the size moved 15 solution energies by 0.05 eV on average (1.4% of their size, and 0.19 eV at most). VASP in our DFT code's place moved 9 solution energies by 0.01 eV on average (0.3% of their size, and 0.03 eV at most).", "doubts": ["Some of these results are doubtful; see the notes after them."], "host": {"name": "NbC", "structure": "rock salt", "space_group": "Fm-3m (225)", "r²SCAN lattice constants, Å": [4.482, 4.482, 4.482], "r²SCAN bulk modulus, GPa": 311, "supercell": "128 sites, at least 12.68 Å from their images", "formation energy, eV per atom": {"r²SCAN": -0.69, "PBEsol": -0.63, "RPBE": -0.61, "optB86b-vdW": -0.65}, "r²SCAN mean Bader charges, e": {"Nb": 1.85, "C": -1.85}, "r²SCAN chemical potentials, in eV from the pure elements'": {"Nb-rich (where C vacancies cost nothing)": {"Nb": -1.32, "C": -0.06}, "C-rich": {"Nb": -1.38, "C": 0.0}}}, "sites": {"on the Nb site": {"solution energy, eV": {"against pure Nb": {"r²SCAN": 1.84, "PBEsol": 1.97, "RPBE": 1.84, "optB86b-vdW": 1.87}, "Nb-rich (where C vacancies cost nothing)": {"r²SCAN": 0.52, "optB86b-vdW": 0.69}, "C-rich": {"r²SCAN": 0.45, "optB86b-vdW": 0.56}}, "agreement": "r²SCAN, PBEsol, RPBE and optB86b-vdW put its value against pure Nb from 1.84 to 1.97 eV, a spread of 7% of r²SCAN's value.", "in r²SCAN": {"guest's nearest atoms' distances, Å": {"C": [2.18, 2.18, 2.18, 2.21, 2.21, 2.21]}, "guest's Bader charge, e": 2.48, "guest's Bader volume, Å³": 3.8, "guest's moment, μB": 0.0, "relaxation volume, Å³": -3.0, "those distances in the perfect crystal, Å": {"C": [2.24, 2.24, 2.24, 2.24, 2.24, 2.24]}, "guest's distance from the site, Å": 0.03, "largest move of a host atom, Å": 0.05, "strain energy of the fixed cell, eV": 0.01, "atoms around the guest (x y z from it, Å)": "C 0.01 0.01 -2.18; C 0.01 -2.18 0.02; C -2.18 0.01 0.02; C 0.01 2.21 0.02; C 2.21 0.01 0.02; C 0.01 0.01 2.21; Nb 0.03 -2.23 -2.22; Nb -2.23 0.03 -2.22; Nb -2.23 -2.23 0.03; Nb 2.23 2.23 0.03; Nb 2.23 0.03 2.23; Nb 0.03 2.23 2.23; Nb 0.00 -2.21 2.26; Nb -2.21 0.00 2.26; Nb 2.26 -2.21 0.00; Nb -2.21 2.26 0.00; Nb 2.26 0.00 -2.21; Nb 0.00 2.26 -2.21"}}, "on the C site": {"solution energy, eV": {"against pure C": {"r²SCAN": 4.84, "PBEsol": 4.5, "RPBE": 4.44, "optB86b-vdW": 4.52}, "Nb-rich (where C vacancies cost nothing)": {"r²SCAN": 4.77, "optB86b-vdW": 4.39}, "C-rich": {"r²SCAN": 4.84, "optB86b-vdW": 4.52}}, "agreement": "r²SCAN, PBEsol, RPBE and optB86b-vdW put its value against pure C from 4.44 to 4.84 eV, a spread of 8% of r²SCAN's value.", "in r²SCAN": {"guest's nearest atoms' distances, Å": {"Nb": [2.45, 2.45, 2.45, 2.45, 2.45, 2.45], "C": [3.18, 3.18, 3.18]}, "guest's Bader charge, e": 0.43, "guest's Bader volume, Å³": 10.9, "guest's moment, μB": 0.0, "relaxation volume, Å³": 11.4, "those distances in the perfect crystal, Å": {"Nb": [2.24, 2.24, 2.24, 2.24, 2.24, 2.24]}, "guest's distance from the site, Å": 0.0, "largest move of a host atom, Å": 0.21, "strain energy of the fixed cell, eV": 0.09, "atoms around the guest (x y z from it, Å)": "Nb -2.45 0.01 0.01; Nb 0.00 2.45 -0.01; Nb 0.00 -0.01 2.45; Nb 0.01 0.00 -2.45; Nb 2.45 -0.01 -0.01; Nb 0.01 -2.45 0.01; C -2.25 0.00 -2.25; C -2.25 -2.25 0.00; C 2.25 2.25 0.00; C 0.00 2.25 2.25; C 0.00 -2.25 -2.25; C 2.25 0.00 2.25; C -2.25 2.25 0.00; C 0.00 2.25 -2.25; C 2.25 0.00 -2.25; C -2.25 0.00 2.25; C 0.00 -2.25 2.25; C 2.25 -2.25 0.00"}}, "added, as an interstitial": {"solution energy, eV": {"r²SCAN": 6.74, "PBEsol": 7.04, "RPBE": 6.74, "optB86b-vdW": 6.81}, "agreement": "r²SCAN, PBEsol, RPBE and optB86b-vdW put it from 6.74 to 7.04 eV, a spread of 4% of r²SCAN's value.", "in r²SCAN": {"form": "The guest lies off the sites, 1.93 Å from the nearest.", "guest's nearest atoms' distances, Å": {"C": [1.93, 1.94, 1.94, 1.94], "Nb": [2.35, 2.35, 2.35, 2.36]}, "guest's Bader charge, e": 2.33, "guest's Bader volume, Å³": 3.1, "guest's moment, μB": 0.0, "relaxation volume, Å³": 17.7, "atoms around the guest (x y z from it, Å)": "C -1.11 -1.11 -1.11; C 1.12 1.12 -1.11; C 1.12 -1.11 1.12; C -1.12 1.12 1.12; Nb -1.35 1.37 -1.35; Nb 1.37 -1.35 -1.35; Nb -1.35 -1.35 1.37; Nb 1.36 1.36 1.36", "strain energy of the fixed cell, eV": 0.21}}}, "compared": {"Nb-rich (where C vacancies cost nothing)": {"lowest of these sites": {"r²SCAN": "Nb site", "optB86b-vdW": "Nb site"}, "each route's highest saddle over the guest on its lowest site, eV": {"as an interstitial": {"r²SCAN": 8.72, "optB86b-vdW": 8.55}, "by Nb vacancies": {"r²SCAN": 7.7, "optB86b-vdW": 8.28}, "by C vacancies": {"r²SCAN": 6.3, "optB86b-vdW": 5.87}}, "lowest of these routes": {"r²SCAN": "by C vacancies", "optB86b-vdW": "by C vacancies"}}, "C-rich": {"lowest of these sites": {"r²SCAN": "Nb site", "optB86b-vdW": "Nb site"}, "each route's highest saddle over the guest on its lowest site, eV": {"as an interstitial": {"r²SCAN": 8.78, "optB86b-vdW": 8.68}, "by Nb vacancies": {"r²SCAN": 7.64, "optB86b-vdW": 8.15}, "by C vacancies": {"r²SCAN": 6.49, "optB86b-vdW": 6.25}}, "lowest of these routes": {"r²SCAN": "by C vacancies", "optB86b-vdW": "by C vacancies"}}}, "notes_on_the_results": {"doubts": ["In PBEsol and RPBE, unlike r²SCAN, this ideal crystal would gain by forming vacancies or its elements at any chemical potentials, so they have no values at the limits. In PBEsol that may come only from a slight distortion of the perfect supercell.", "The route as an interstitial has doubts, which its own record lists.", "The route by Nb vacancies has doubts, which its own record lists.", "The route by C vacancies has doubts, which its own record lists."]}, "run_times": ["r²SCAN relaxation of the perfect supercell, in our DFT code (128 atoms): 99 s on 16 vCPUs (AMD EPYC).", "r²SCAN single points at the full cutoff, on the fine mesh with a search for lower electronic states, and on the coarse mesh, in our DFT code, 5 runs (128 to 129 atoms): 531 to 821 s each on 16 vCPUs (AMD EPYC, Intel Xeon).", "single points in PBEsol, RPBE, optB86b-vdW, in our DFT code, 4 runs (128 to 129 atoms): 96 to 311 s each on 8 vCPUs (AMD EPYC).", "relaxations of a reference crystal or molecule in each functional, in our DFT code, 8 runs (1 to 8 atoms): 4 to 11 s each on 8 vCPUs (AMD EPYC).", "a search for single sites' forms with the learned potential PET-OMat-S 1.0, which only proposes structures, 2 runs (128 atoms): 92 to 123 s each on 4 vCPUs (AMD EPYC).", "r²SCAN relaxations of one site, in our DFT code, 2 runs (128 atoms): 103 to 361 s each on 8 vCPUs (AMD EPYC, Intel Xeon).", "a search for forms and paths with the learned potential PET-OMat-S 1.0, which only proposes structures (129 atoms): 565 s on 8 vCPUs (AMD EPYC).", "a stretch of the search for the lowest path, which is many r²SCAN relaxations and elastic bands, in our DFT code (129 atoms): 796 s on 16 vCPUs (AMD EPYC).", "single points in HSE06, in our DFT code (129 atoms): 41 s on one H200."]}